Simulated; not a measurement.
{"formula": "InAlP2", "space_group": "I-42d", "property": "band gap's change with temperature", "method": {"name": "the non-adiabatic theory of Allen, Heine and Cardona, with r²SCAN's electrons and harmonic phonons from displaced atoms in a supercell, and a learned potential's thermal expansion", "program": "VASP 6.6.1, with our DFT code for the Born charges, the electronic permittivity and the expansion's effect on the gap; UPET 0.3.1 for the learned potentials; phonopy 4.13.0 to test the phonons; and our own scripts for the force constants, the longest polar waves, Fröhlich's estimate and the expansion", "known_error": "In our tests on tetrahedral group IV, III–V and II–VI semiconductors, 12 slopes near 300 K were typically 12% off measurement, mostly too gentle, and 15 zero-point shifts 40% off (most against the values in Miglio et al., arXiv:2011.12765), mostly too large in size, but other crystals may err far more: in LiH the method missed nearly all of the gap's measured fall from 0 to 300 K."}, "notes": ["Each shift, and each change of the cell, is from the static crystal, whose atoms are at rest. A band edge's shift is positive upward in energy. The edges' wave vectors are the ground state's, and a real or warm crystal may order its valleys otherwise. Excitons, spin–orbit coupling and the phonons' anharmonicity are left out.", "The thermal expansion is by the quasi-harmonic approximation to first order, in the learned potential PET-OMAD, on a structure that the potential relaxed and DFT didn't. Its strains are put on the cell that is given, and DFT gives their effect on the gap.", "Such potentials' expansions are typically 10 to 20% off measurement, and sometimes far more, and they often err on which axis expands more.", "The phonons were calculated in one supercell, of 64 atoms and with one wave vector for its electrons, and interpolated to a mesh of 18×18×18, with a correction for longer polar waves.", "The interpolation has the atoms' dipoles but not their quadrupoles, which overstates the piezoelectric coupling to sound, and can steepen the gap's fall by a few hundredths of a meV/K.", "Fröhlich's binding, αħω, is what the field of the polar phonons alone would give a carrier at its band edge, and is only for comparison. Its mass is the square of the mean of √m over directions and over the edge's bands, a polar phonon's energy from the edge.", "The gap at 300 K is the ground state's gap plus the shift, so it has that gap's error.", "The remaining notes are on the crystal's structure and ground state.", "The gap in r²SCAN is typically 20 to 30% too narrow, by our tests."], "structure": {"cell": {"a": 5.691, "c": 11.327}, "sites": [["In", "4a", 0, 0, 0], ["Al", "4b", 0, 0, 0.5], ["P", "8d", 0.2773, 0.25, 0.125]], "relaxed_in": "r²SCAN", "starting_structure": "a calculated one from the Alexandria database"}, "values": {"slope_at_300_K_meV_per_K": -0.34, "zero_point_shift_meV": -69, "shift_at_300_K_meV": -139, "change_from_0_to_300_K_meV": -70, "band_gap_at_300_K_in_r²SCAN_eV": 1.86, "by_vibrations_at_a_fixed_lattice": {"slope_at_300_K_meV_per_K": -0.38, "zero_point_shift_meV": -79, "shift_at_300_K_meV": -156}, "by_thermal_expansion": {"slope_at_300_K_meV_per_K": 0.04, "zero_point_shift_meV": 10, "shift_at_300_K_meV": 17}, "valence_edge_at_a_fixed_lattice": {"at": "Γ", "slope_at_300_K_meV_per_K": 0.17, "zero_point_shift_meV": 41, "shift_at_300_K_meV": 75}, "conduction_edge_at_a_fixed_lattice": {"at": "Γ", "slope_at_300_K_meV_per_K": -0.21, "zero_point_shift_meV": -38, "shift_at_300_K_meV": -81}, "frohlich_coupling": {"hole": 0.41, "electron": 0.32}, "frohlich_binding_meV": {"hole": 19, "electron": 15}, "frohlich_mass_m_e": {"hole": 0.66, "electron": 0.39}, "mean_electronic_permittivity": 8.4, "mean_static_permittivity": 11.0, "mean_polar_phonon_meV": 46, "mean_phonon_meV": 32, "rms_displacement_along_one_axis_pm": {"Al": {"0 K": 5.1, "300 K": 8.6}, "P": {"0 K": 4.8, "300 K": 8.4}, "In": {"0 K": 3.9, "300 K": 9.1}}, "volume_change_in_a_learned_potential_percent": {"0 K": 0.46, "300 K": 0.52}, "axes_change_at_300_K_in_a_learned_potential_percent": {"a": 0.13, "c": 0.26}}, "measured": ["Measured on Al0.5In0.5P (alloy, F-43m): smallest direct gap 2.69 eV (film, 5 K).", "Measured on In0.5Al0.5P (zincblende random alloy, F-43m): smallest direct gap 2.6 eV (film, low-temperature optical absorption).", "Measured on Al0.5In0.5P (alloy, F-43m): smallest direct gap 2.61 eV (film, 6e+17 carriers per cm³, p-type cladding layer in laser structure, photoreflectance)."], "ground_state": {"method": "r²SCAN", "program": "our DFT code", "energy_above_hull_meV_per_atom": 0, "band_gap_eV": 2.0, "magnetic_order": "none"}, "notes_on_the_results": {"notes": ["A second learned potential, PET-MAD, gives its own expansion, likewise of a structure that it relaxed, which moves the gap by +7 meV at 0 K and +8 meV at 300 K, with a slope of +0.013 meV/K.", "Halving that mesh moves the shifts at 0 and 300 K by 4 and 1 meV, and the slope by 0.02 meV/K.", "In VASP's runs for the vibrations, the gap between the wave vectors of the ground state's edges is 2.00 eV before any shift."]}, "run_times": {"this_property": ["Our DFT code, r²SCAN single point, 8 runs (8 atoms): from 6 s (75 k-points) to 10 s (200 k-points) on 4 vCPUs (AMD EPYC), summing to 69 s.", "Our DFT code, r²SCAN DFPT permittivity and Born charges with their ground state (8 atoms, 75 k-points, 7×7×7 k-mesh for the density and further k-points of its own for the field's response): 58 s on 4 vCPUs (AMD EPYC).", "The learned potential PET-OMAD, relaxation, and quasi-harmonic phonons in supercells (8-atom unit cell): 2.6 min on 4 vCPUs (AMD EPYC).", "Our DFT code, r²SCAN single point with band energies, 10 runs (8 atoms, 75 k-points): from 7 s (bands at 5 k-points) to 10 s (bands at 37 k-points) on 4 vCPUs (AMD EPYC), summing to 88 s.", "The learned potential PET-MAD, relaxation, and quasi-harmonic phonons in supercells (8-atom unit cell): 3.6 min on 4 vCPUs (AMD EPYC)."]}}